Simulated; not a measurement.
{"formula": "Y2ZrSi2", "space_group": "P4/mbm", "property": "plasma frequency and Fermi velocity", "method": {"name": "r²SCAN", "program": "The DFT code and BoltzTraP2 26.3.1", "known_error": "In our tests on 28 metals, its plasma frequencies missed the measured ones by 13% in the median and were mostly too high, most of all in the magnets Fe and FeSn, at 1.7 and 2.6 times the measured."}, "notes": ["BoltzTraP2 interpolated the bands from 800 irreducible k-points. The sums over the Fermi surface are at 300 K, without spin–orbit coupling. The plasma frequency is Drude's, unscreened. All electrons are taken to have one mean free path λ, which isn't calculated. Correlations that make electrons heavier are left out.", "These are the figures of the magnetic order that is given, and can change much with that order.", "The remaining notes are on the crystal's structure and ground state.", "r²SCAN can give a metal moments that are too large, or that the real one lacks, and can choose the wrong order."], "values": {"plasma_frequency_eV": 1.68, "rms_fermi_velocity_1e5_m_per_s": 2.34, "resistivity_times_mean_free_path_1e-16_ohm_m2": 44.5, "lowest_plasma_frequency_eV": 1.61, "highest_plasma_frequency_eV": 1.82, "resistivity_times_mean_free_path_along_best_axis_1e-16_ohm_m2": 41.8, "resistivity_times_mean_free_path_along_worst_axis_1e-16_ohm_m2": 46.1}, "structure": {"cell": {"a": 7.293, "c": 4.203}, "sites": [["Y", "4g", 0.1783, 0.6783, 0], ["Zr", "2b", 0, 0, 0.5], ["Si", "4h", 0.3813, 0.8813, 0.5]], "relaxed_in": "r²SCAN", "starting_structure": "a calculated one from the Alexandria database"}, "ground_state": {"method": "r²SCAN", "program": "dft", "energy_above_hull_meV_per_atom": 83, "magnetic_order": "antiferromagnetic"}, "notes_on_the_results": {"notes": ["The plasma frequency is 1.61 eV in the ab plane and 1.82 along c, with a root mean square of 1.68. On their own k-mesh, these sums have 0.44 states per eV and atom at the Fermi level.", "The resistivity times λ is 46.1 × 10⁻¹⁶ Ω m² in the ab plane and 41.8 along c, with a harmonic mean of 44.5."]}, "run_times": {"this_property": ["r²SCAN single point with band energies, 10 runs (20 atoms, 192 k-points, spin-polarised): from 32 s (bands at 60 k-points) to 3.0 min (bands at 320 k-points) on 16 vCPUs, summing to 15 min.", "BoltzTraP2, band interpolation and Boltzmann transport, 5 runs (20 atoms, 22 bands): from 3 s (30 irreducible k-points) to 9 s (800 irreducible k-points) on 4 vCPUs (Intel Xeon), summing to 23 s.", "Together these used 4.1 vCPU-hours."]}}